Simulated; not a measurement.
{"formula": "KAl3(SO4)2(OH)6", "space_group": "R-3m", "property": "the elastic constants, and the bulk, shear and Young's moduli", "method": {"name": "small strains, starting from the crystal as relaxed in LAK", "program": "VASP 6.6.1", "run_in": "LAK", "as_run": ["VASP strained the relaxed crystal, in LAK."], "by_quantity": ["bulk modulus: LAK, Hill's mean"], "in_general": "The cell is strained slightly along each independent direction, its atoms are relaxed, and the elastic constants are read from the stresses, in the ground state's own method and magnetic order. The moduli are Hill's means for a dense polycrystal at 0 K. They say how a perfect crystal gives at first, and nothing of when it yields or breaks. Our DFT code, VASP or ABINIT gives the forces and stresses, and our own scripts fit the constants to them. Outside our DFT code they also relax the atoms, and they correct VASP's stress for its cutoff."}, "notes": ["VASP strained the relaxed crystal, in LAK."], "values": {"bulk_modulus_in_GPa": 72, "shear_modulus_in_GPa": 56, "Young's_modulus_in_GPa": 133}, "structure": {"cell": {"a": 6.997, "c": 17.224}, "sites": [["K", "3a", 0, 0, 0], ["Al", "9d", 0.5, 0, 0.5], ["H", "18h", 0.1372, 0.8628, 0.5536], ["S", "6c", 0, 0, 0.304], ["O", "6c", 0, 0, 0.3886], ["O", "18h", 0.1152, 0.8848, 0.7256], ["O", "18h", 0.126, 0.874, 0.14]], "relaxed_in": "LAK", "starting_structure": "a measured one from the Crystallography Open Database"}, "notes_on_the_results": {"notes": ["Elastic constants in GPa (atoms relaxed under strains of about 1%, x along a and y in the plane of a and b): C₁₁ = 200, C₁₂ = 54.2, C₁₃ = 31.9, C₃₃ = 80.5, C₄₄ = 49.0, C₁₄ = 5.2.", "A polycrystal, by Hill's mean: bulk modulus 71.9 GPa, shear modulus 55.6 GPa, Young's modulus 133 GPa, Poisson's ratio 0.19."]}, "run_times": {"this_calculation": ["The learned potential PET-OMat, finite-difference Hessian to precondition DFT's relaxation, 5 runs (26 atoms): 10 to 13 s each on 4 vCPUs (AMD EPYC), summing to 59 s.", "VASP, LAK relaxation in a fixed cell for the elastic constants, 5 runs (26 atoms, 108 k-points): from 3.0 min (2 steps) to 14 min (6 steps) on 16 vCPUs (Intel Xeon), summing to 43 min.", "Together these used 12 vCPU-hours."]}}